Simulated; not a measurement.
{"formula": "CuInTe2", "space_group": "P-4m2", "property": "Raman spectrum", "method": {"name": "harmonic modes at Γ, from force constants by displacements in r²SCAN+rVV10, and Born charges and Raman tensors by perturbation theory in r²SCAN, with Placzek's formula for a powder's areas at 532 nm and 300 K, off resonance", "program": "The DFT code, with our own scripts for the modes, their symmetries and their areas", "known_error": "In our tests on 40 insulators, half of 110 measured Raman lines were met within 1.4%, and nine in ten within 7%."}, "notes": ["Strongest means of largest area. Widths aren't calculated, and a narrow line may stand taller.", "Only a few kinds of bond are examined in naming a mode's motion, so it may also stretch others.", "The values leave out spin–orbit coupling.", "The remaining notes are on the crystal's structure and ground state.", "The ground state's two gaps alone don't show whether spin–orbit coupling has inverted the bands.", "r²SCAN+rVV10 puts Cu's and Ag's filled d levels too high, so such a compound's gap is typically 0.6 to 1.1 eV too narrow, and can close.", "With spin–orbit coupling a gap in r²SCAN+rVV10 is usually too narrow, unless the bands are inverted, so it needn't be nearer the real one than the gap without."], "caution": "Some of these results are doubtful; see the notes after them.", "values": {"lines_allowed_by_symmetry": 6, "strongest_line_cm-1": null, "strongest_line_percent_of_area": null, "strongest_line_efficiency_1e-9_per_cm_per_sr": null, "total_efficiency_1e-9_per_cm_per_sr": null, "lines": [{"frequency_cm-1": 46, "symmetry": "E", "area_percent_of_strongest": null, "kinetic_energy_and_motion": "Te 49%, In 27%, Cu 24%"}, {"frequency_cm-1": 136, "symmetry": "B2", "area_percent_of_strongest": null, "kinetic_energy_and_motion": "Cu 85%; stretches Cu–Te"}, {"frequency_cm-1": 141, "symmetry": "A1", "area_percent_of_strongest": null, "kinetic_energy_and_motion": "Te 100%"}, {"frequency_cm-1": 162, "symmetry": "E", "area_percent_of_strongest": null, "kinetic_energy_and_motion": "Te 49%, In 43%"}, {"frequency_cm-1": 168, "symmetry": "E", "area_percent_of_strongest": null, "kinetic_energy_and_motion": "Cu 54%, Te 43%; stretches Cu–Te"}, {"frequency_cm-1": 182, "symmetry": "B2", "area_percent_of_strongest": null, "kinetic_energy_and_motion": "In 67%, Te 33%"}], "optical_modes_by_where_symmetry_allows_them": {"Raman": "A1", "Raman and infrared": "2B2 + 3E"}, "mean_electronic_permittivity": 11.84}, "measured": ["Measured on CuInTe2 (I-42d): electronic permittivity 9.2 (298 K).", "Measured on CuInTe2 (chalcopyrite, I-42d): electronic permittivity 9.2.", "Measured on CuInTe2 (I-42d): electronic permittivity 9.3."], "structure": {"cell": {"a": 4.39, "c": 6.194}, "sites": [["Cu", "1a", 0, 0, 0], ["In", "1c", 0.5, 0.5, 0.5], ["Te", "2g", 0, 0.5, 0.217]], "relaxed_in": "r²SCAN+rVV10", "starting_structure": "a calculated one from the Materials Project"}, "ground_state": {"method": "r²SCAN+rVV10", "program": "dft", "energy_above_hull_meV_per_atom": 0, "magnetic_order": "none"}, "notes_on_the_results": {"notes": ["In r²SCAN+rVV10 the least direct gap is only 0.34 eV, under our limit of 0.7 eV, below which a response of third order depends strongly on the gap, and may not be converged. So the lines' areas are unsettled, and nothing that rests on them counts as a value.", "Its lines under 50 cm⁻¹ aren't counted among the strongest, in the shares or in the efficiencies. They lie close to the laser's own line, and their areas go nearly as the inverse square of an unsure frequency. As calculated, and in percent of the strongest line above 50 cm⁻¹, the area is 48 at 46 cm⁻¹.", "By the unsettled areas, the line of largest area above 50 cm⁻¹, at 141 cm⁻¹ and of symmetry A1, has an efficiency of 40415 × 10⁻⁹ per cm and steradian, and 62% of the area of all the transverse lines above 50 cm⁻¹. Together, they have 65634 × 10⁻⁹ per cm and steradian.", "In the vibration at 141 cm⁻¹, with the largest move of an atom taken as 0.1 Å, the first-order changes of length include +0.05 Å for Cu–Te (2.57 Å long) and −0.06 Å for In–Te (2.81 Å long).", "With a least direct gap of only 0.34 eV in r²SCAN+rVV10, the Raman strengths are rough, and in our test a gap of 1.2 eV gave ZnO the wrong strongest line. They grow fast as a gap narrows, so any error in the gap shows in them, and a laser of 2.33 eV that is near the real gap, or above it, gives other strengths, by resonance.", "Polar modes are given at their transverse frequencies, with only the Raman area that is scattered within about 15 cm⁻¹ of those. Their longitudinal and oblique waves scatter at other frequencies, up to 192 cm⁻¹, and are left out of the lines, the total and the shares.", "A separate calculation of its harmonic spectrum, by frozen waves, found no imaginary mode at its own wavevectors."]}, "run_times": {"this_property": ["r²SCAN+rVV10 finite-difference Γ-point phonons with their ground state (4 atoms, 288 k-points): 33 s on 16 vCPUs (AMD EPYC).", "r²SCAN DFPT permittivity and Born charges with their ground state (4 atoms, 288 k-points, 3,072-point k-mesh for the density and further k-points of its own for the field's response): 97 s on 4 vCPUs (AMD EPYC).", "r²SCAN DFPT Raman tensors and χ⁽²⁾ with their ground state (4 atoms, 144 k-points, 1,296-point k-mesh for the density and further k-points of its own for the field's response): 4.8 min on 16 vCPUs (AMD EPYC).", "Together these used 91 vCPU-minutes."]}}